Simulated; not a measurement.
{"formula": "Ti3CuZn12", "space_group": "P4/mmm", "property": "magnetic ground state among collinear orders", "method": {"name": "r²SCAN", "program": "dft", "known_error": "On metals with no moment on V to Ni or in an f shell in our tests, it told rightly whether a magnet has a net moment or is an antiferromagnet in 4 of 7, gave moments to 7 of 18 that have no magnetic order, and made weak magnets' moments several times too large. Its competing phases and elements may have used any of our builds. Put on one zero, their energies agreed within 0.13 meV per atom in nine of ten, but about one magnetic run in fifty ended in another state."}, "notes": ["The moments are spins alone, and a site's is that within a sphere whose radius is about 0.4 of its atom's shortest bond.", "A label such as Ti1 counts that element's sites, in the structure's order."], "caution": "Some of these results are doubtful; see the notes after them.", "structure": {"cell": {"a": 3.931, "c": 14.723}, "sites": [["Ti", "1a", 0, 0, 0], ["Ti", "2g", 0, 0, 0.2587], ["Cu", "1b", 0, 0, 0.5], ["Zn", "1c", 0.5, 0.5, 0], ["Zn", "1d", 0.5, 0.5, 0.5], ["Zn", "2h", 0.5, 0.5, 0.2594], ["Zn", "4i", 0, 0.5, 0.1292], ["Zn", "4i", 0, 0.5, 0.3852]], "relaxed_in": "r²SCAN", "starting_structure": "a calculated one from the Alexandria database"}, "values": {"magnetic_order": "antiferromagnetic", "kind_of_order_is_decided_in_this_method": false, "net_moment_μB_per_formula_unit": 0.0, "site_moments_μB": {"Ti1": [0.38, -0.38], "Ti2": [0.1, -0.1]}, "list_of_orders": [{"order": "the ground state's order (spins opposed in all of the Ti1–Ti1 pairs at 3.93 Å and all at 14.72 Å)", "energy_meV_per_magnetic_atom": -3.9}, {"order": "spins opposed in all of the Ti1–Ti1 pairs at 3.93 Å and none at 14.72 Å", "energy_meV_per_magnetic_atom": -3.2}, {"order": "no moments", "energy_meV_per_magnetic_atom": 0}]}, "ground_state": {"method": "r²SCAN", "program": "dft", "energy_above_hull_meV_per_atom": 13}, "notes_on_the_results": {"notes": ["By their coarse meshes of k-points, the list's energies can be several meV off.", "The magnetic order is undecided, since the lowest states are too close to rank with confidence. The values are for one of them. Spins are opposed in all of the Ti1–Ti1 pairs at 3.93 Å and in none at 5.56 Å. The spins form alternating (111) layers, 2.7 Å apart. Only some starts reach its moments, and DFT often gives such a metal moments that the real one lacks, so this one's may not be real.", "This is the lowest state found from nine collinear starts. The list's distances and energies, per magnetic atom, are from rougher runs with fewer k-points, on the structure relaxed from parallel spins. With the full k-points, and relaxed only where that promised a gain, this state lies 3.6 meV per magnetic atom below the state without moments. Relaxing this order promised next to no gain, so its structure is the one to which the parallel start relaxed. The atoms that count as magnetic here are 1/3 of the Ti."]}}